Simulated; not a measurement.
{"formula": "AgCrSe2", "space_group": "P6_3/mmc", "property": "relaxed structure and formation energy", "method": {"name": "r²SCAN", "program": "dft", "known_error": "On compounds other than oxides and halides in our tests, it missed measured formation enthalpies by 0.06 eV per atom and volumes by 1.6% on average. Its competing phases and elements may have used any of our builds. Put on one zero, their energies agreed within 0.13 meV per atom in nine of ten, but about one magnetic run in fifty ended in another state."}, "notes": ["A learned potential took the relaxation's first steps, and DFT finished it. No distortion of lower symmetry was looked for, except any that an order of spins or orbitals brings, so the crystal may be unstable against one.", "The hull is built from a list of measured and predicted phases of these elements, in the same method. Most of those were relaxed by a learned potential and then loosely by DFT, which in a few left the potential's cell as it was.", "In our tests the cohesive energies of 22 transition metals missed by 0.4 eV per atom on average, and a compound carries its elements' errors in proportion.", "The formation energy is relative to fcc Ag, antiferromagnetic bcc Cr and trigonal Se.", "r²SCAN can choose the wrong magnetic order, or give one to a crystal that really has none."], "caution": "Some of these results are doubtful; see the notes after them.", "structure": {"cell": {"a": 3.714, "c": 15.273}, "sites": [["Ag", "2c", "1/3", "2/3", 0.25], ["Cr", "2a", 0, 0, 0], ["Se", "4f", "1/3", "2/3", 0.0879]], "relaxed_in": "r²SCAN", "before_relaxation": {"source": "a calculated one from the Alexandria database", "space_group": "P6_3/mmc", "cell": {"a": 3.734, "c": 15.353}, "sites": [["Ag", "2c", "1/3", "2/3", 0.25], ["Cr", "2a", 0, 0, 0], ["Se", "4f", "1/3", "2/3", 0.0868]]}}, "values": {"formation_energy_eV_per_atom": -0.569, "energy_above_hull_meV_per_atom": 11, "cohesive_energy_eV_per_atom": 3.42, "band_gap_eV": 0.8, "gap_is_direct": false, "least_direct_gap_eV": 1.36, "density_g_per_cm3": 5.78, "volume_Å3_per_atom": 22.81, "magnetic_order": "antiferromagnetic", "kind_of_order_is_decided_in_this_method": true, "net_moment_μB_per_formula_unit": 0.0, "dimensions_of_bonding": 3, "is_polar": false, "nearest_neighbours_Å": {"Ag–Se": 2.48, "Cr–Se": 2.53}, "neighbours": {"Ag": "2 Se at 2.48 Å (180° apart)", "Cr": "6 Se at 2.53 Å [CrSe₆ octahedron, angles 86 to 94°]", "Se": "1 Ag at 2.48 Å and 3 Cr at 2.53 Å"}, "shortest_distances_of_other_pairs_Å": {"Ag–Ag": 3.71, "Cr–Cr": 3.71}, "lowest_mixture_of_other_formulas": [{"formula": "Cr2Se3", "space_group": "R-3", "share_of_atoms": 0.625, "formation_energy_eV_per_atom": -0.834, "structure_is_from": "the Materials Project"}, {"formula": "Ag2Se", "space_group": "P2_12_12_1", "share_of_atoms": 0.375, "formation_energy_eV_per_atom": -0.132, "structure_is_from": "the Materials Project"}], "energy_above_that_mixture_meV_per_atom": 2}, "measured": ["Measured on AgCrSe2 (ordered layered phase, R3m): band gap 0.5 eV (single crystal, optical conductivity from reflectivity).", "Measured on AgCrSe2 (hexagonal delafossite-type, polar R3m): saturation moment per atom 0.7 μB (single crystal, in a saturating field, pulsed-field magnetization).", "Measured on CrAgSe2 (R3m): smallest direct gap 0.84 eV (film, 100 nm, optical absorption edge).", "Measured on CrAgSe2 (R3m): volume 20.66 Å³/atom (4 K, diffraction)."], "notes_on_the_results": {"notes": ["Through its 6 Se, Cr shares edges with 6 Cr. That count leaves out Ag.", "The crystal lies 11 meV per atom above another structure of this formula, a measured one (COD 9012117) in space group R3m. That structure has a formation energy of −0.580 eV per atom and 21.2 Å³ per atom, and is listed with 4 atoms in its primitive cell. On its own mesh of k-points, that structure's gap is 0.6 eV in r²SCAN (a full calculation may find another magnetic order, and a gap that differs by about 1 eV).", "The band gap is indirect, from Γ to a point near k = (0.31, 0, 0). The least direct gap lies at Γ. Here k is in the reciprocal axes of the conventional cell.", "Without a U, the gap in r²SCAN of a compound with moments on an open d shell can be several times too narrow."]}, "run_times": {"relaxation_and_ground_state": ["The learned potential PET-OMat, first guess at the structure, which DFT may not use (8 atoms): 9 s on 4 vCPUs (AMD EPYC).", "r²SCAN single point, 11 runs: from 6 s (8 atoms, 128 k-points, spin-polarised, light settings) to 54 s (16 atoms, 64 k-points, spin-polarised, light settings) on 4 vCPUs, summing to 5.1 min.", "r²SCAN single point, 2 runs (32 atoms, 32 k-points, spin-polarised, light settings): 24 to 44 s each on 16 vCPUs (AMD EPYC).", "r²SCAN relaxation (8 atoms, 128 k-points, spin-polarised, 6 steps): 35 s on 4 vCPUs (Intel Xeon).", "r²SCAN single point with band energies, 2 runs (8 atoms, 300 k-points, spin-polarised): 9 s (bands at 48 k-points) and 10 s (bands at 112 k-points) on 16 vCPUs (AMD EPYC).", "r²SCAN single point with band energies (8 atoms, 300 k-points, bands at 30 k-points, spin-polarised): 34 s on 4 vCPUs (Intel Xeon).", "Together these used 49 vCPU-minutes."]}}